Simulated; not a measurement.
{"formula": "PdAu2O4", "space_group": "P4/ncc", "property": "optical response and colour of a metal", "method": {"name": "r²SCAN", "program": "dft", "known_error": "In our tests on 21 metals, its reflectance near 633 nm missed the measured one by 4 percentage points in the median, but by 19 to 28 in copper, TiN and AuAl₂, and in an earlier test by 38 in VN."}, "notes": ["The spectrum is that of independent particles, without local fields or spin–orbit coupling. The free electrons' damping isn't calculated, but taken as 0.1 eV. The transitions between bands are smeared by 0.1 eV, and their lifetimes, which would smooth peaks and dips, are left out.", "A reflectance is a flat surface's at normal incidence, and the colour is that of its mirror reflection in daylight. They and ε are means over polarisations. The film is free-standing and has that mean ε, and the sunlight is AM1.5G. The sphere is far smaller than the wavelength, and a value for a range is a mean over photon energy. The dip is the lowest clear local minimum from 390 to 750 nm, and its place is only rough.", "r²SCAN puts the filled d bands of Au too high, so any transitions from them begin too low, in a true metal by some tenths of an eV.", "The lowest plasmon is taken as the first energy at which ε₁ rises through zero with an ε₂ under 2, or under 5 if that zero is sharp."], "structure": {"origin_choice": 2, "cell": {"a": 8.043, "c": 5.557}, "sites": [["Pd", "4c", 0.25, 0.25, 0.0083], ["Au", "8f", 0.1203, 0.8797, 0.25], ["O", "16g", 0.0037, 0.2268, 0.025]], "relaxed_in": "r²SCAN", "starting_structure": "a guess, made by putting other elements into another crystal's structure, and relaxing or resizing it with learned potentials"}, "values": {"unscreened_plasma_energy_of_free_electrons_eV": 1.62, "least_unscreened_plasma_energy_over_polarisations_eV": 1.12, "polarisation_of_plasmon_and_onset": "along c", "lowest_plasmon_eV": null, "interband_onset_eV": null, "reflectance_percent": {"450 nm": 34, "550 nm": 32, "633 nm": 32, "650 nm": 33}, "permittivity_at_633_nm": {"ε1": 5.8, "ε2": 7.9}, "dip_in_reflectance": {"wavelength_nm": 580, "reflectance_percent": 31}, "interband_ε2": {"0.5 eV": 13, "0.75 eV": 5.3, "1 eV": 6.9, "1.25 eV": 6.6, "1.5 eV": 12, "2 eV": 7.6, "3 eV": 10, "5 eV": 4.8}, "colour_CIELAB": {"L*": 63, "a*": 1, "b*": -3, "C*": 4}, "sunlight_absorbed_by_an_opaque_piece_percent": 64, "daylight_through_a_10_nm_film_percent": 47, "width_of_hyperbolic_range_eV": 0.0, "absorption_of_a_small_sphere_in_water_um2_per_um3": {"400 to 700 nm": 13, "700 to 1350 nm": 5.0}, "mean_interband_ε2_from_800_to_2500_nm": 7.8}, "ground_state": {"method": "r²SCAN", "program": "dft", "energy_above_hull_meV_per_atom": 0, "magnetic_order": "none"}, "notes_on_the_results": {"notes": ["The free electrons' plasma energy is 1.62 eV (1.1 across c and 2.3 along c). The plasmon is given for light polarised along c, where the crystal conducts best. That polarisation's ε₁ first rises through zero at 0.72 eV, but with an ε₂ of 12 that is too damped to count as a plasmon. That polarisation has no plasmon up to 24 eV.", "Up to 8 eV, the mean ε₂ of the transitions between bands has local peaks of 12 at 1.6 eV and 10 at 3.0 eV. For light polarised along c, the ε₂ of the transitions between bands is already over 1 at 0.3 eV, the lowest energy that is looked at, so no onset is given.", "Between 0.5 and 5 eV, a small sphere of it in water absorbs with its most prominent peak at 4.49 eV, where its cross-section for each volume is 56 μm² per μm³ and ε is 0.37 + 5.4i for the polarisation that absorbs most. The sphere's plasmon needs ε₁ near −3.5 and a small ε₂.", "From 6.90 eV to 7.78 eV, ε₁ is negative for one polarisation and positive for another, and that is the widest of several such stretches. But to count as hyperbolic it has to be larger in size than ε₂ in both, and no such range is 0.05 eV wide. Within that stretch it comes nearest at 7.24 eV, where ε is 2.4 + 5.3i across c and −0.40 + 3.8i along c."]}, "run_times": {"this_property": ["r²SCAN single point with independent-particle optics (28 atoms, 160 k-points, 80-point k-mesh for the optics, 294 bands, k·p interpolation between the k-points): 55 s on 16 vCPUs (AMD EPYC)."]}}